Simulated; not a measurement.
{"formula": "LaTiTaO6", "space_group": "C2", "property": "large polarons", "method": {"name": "r²SCAN, by Fröhlich's model and Feynman's solution of it, from the band masses, the Born charges and the vibrations at Γ", "program": "dft", "known_error": "In our tests on six simple semiconductors and halides, the electrons' coupling lay within 20% of the value that follows from measurements in five (listed by Devreese, arXiv:cond-mat/0004497) and was half of it in CuCl (whose measured phonon we took from memory), and holes, edges of d or f bands and compounds of Pb, Bi or Po weren't tested."}, "notes": ["Spin–orbit coupling is left out. Where an edge is made of the levels of Ta, other than s levels, it can change that carrier's mass severalfold, and the other values change with the mass.", "Masses are in electron masses, at the polar phonons' energy from each band edge, and α is the Fröhlich coupling. The model leaves out short-range forces, which can trap a carrier whatever its α.", "Here k is in the reciprocal vectors of the cell that is given.", "The remaining notes are on the crystal's structure and ground state.", "In a wide-gap oxide of Ti, V, Nb, Ta, Mo or W, the gap in r²SCAN is typically 0 to 15% below the measured edge of absorption, by our tests."], "structure": {"cell": {"a": 11.226, "b": 8.861, "c": 5.272, "beta": 115.09}, "sites": [["La", "2a", 0, 0, 0], ["La", "2b", 0, 0.3877, 0.5], ["Ti", "4c", 0.2365, 0.6112, 0.2022], ["Ta", "4c", 0.2336, 0.7755, 0.6989], ["O", "4c", 0.1405, 0.1536, 0.4007], ["O", "4c", 0.1411, 0.2347, 0.8997], ["O", "4c", 0.1418, 0.6124, 0.7944], ["O", "4c", 0.1413, 0.7723, 0.2887], ["O", "4c", 0.1412, 0.9398, 0.7733], ["O", "4c", 0.146, 0.4515, 0.2789]], "relaxed_in": "r²SCAN", "starting_structure": "a calculated one from the Materials Project"}, "values": {"electron_frohlich_coupling": 6.56, "electron_polaron_binding_meV": null, "electron_polaron_mass_m_e": null, "hole_frohlich_coupling": null, "hole_polaron_binding_meV": null, "hole_polaron_mass_m_e": null, "mean_longitudinal_polar_phonon_meV": 71}, "ground_state": {"method": "r²SCAN", "program": "dft", "energy_above_hull_meV_per_atom": 16, "magnetic_order": "none"}, "notes_on_the_results": {"notes": ["ε∞ is 4.59 and ε₀ is 25.6, and 1/ε∞ − 1/ε₀, as a mean over directions, is 0.179. The longitudinal polar modes that screen most lie between 35 and 97 meV.", "Electrons, at the zone-boundary point k = (0.5, 0.5, −0.5): the conductivity mass is 8.3, and α uses ⟨√m⟩² = 6.6. Summed over the polar modes, α is 6.56, and with a mean phonon of 71 meV the length √(ħ/2mω) is 2.9 Å. The polaron is bound by 530 meV, and its mass is 110. With the band's anisotropy, the coupling adds to the polaron's mass, to first order, as α = 7.46 would in a round band. By direction and band, the masses run from about 3.5 to 22 or more, so one mass stands for them only roughly. The polaron's binding and mass count as no value, since so strongly coupled a carrier may well trap itself and hop, which a large polaron's model doesn't describe. Many carriers would lie further from the edge than the band was followed, so the conductivity mass and the polaron's mass are rough. Another valley at Γ, 0.09 eV further from the gap, is left out.", "Holes, at a point near k = (0, 0.67, 0): the conductivity mass is 4.2, and α uses ⟨√m⟩² = 2.9. Summed over the polar modes, α is 4.33, and with a mean phonon of 71 meV the length √(ħ/2mω) is 4.4 Å. The polaron is bound by 326 meV, and its mass is 13. By direction and band, the masses run from about 1.6 to 7.2 or more, so one mass stands for them only roughly. So heavy a carrier, with so short a length, may really be a small polaron, which this model doesn't describe. Many carriers would lie further from the edge than the band was followed, so the conductivity mass and the polaron's mass are rough. The band is no ellipsoid, and by a rough estimate its warping could change the polaron's mass by over a fifth. None of these numbers for the holes counts as a value, since in r²SCAN another valley at a point near k = (0.98, 0, −0.21), or a flat stretch of the band, lies within 0.05 eV of their edge, and the model leaves that out.", "Each band within 0.12 eV of an edge is calculated out to 0.4 Å⁻¹ from it, and interpolated smoothly between the calculated directions. The conductivity mass is from the carriers' mean squared speed in those bands, by Boltzmann's weights. Their kT is set to two fifths of the phonons' energy, so that a parabolic band's current would be carried at that energy.", "For the coupling and the range of masses, a band is taken as a parabola in each direction, which understates α and the polaron's mass where it flattens further out. Where it doesn't reach the phonons' energy, the parabola is fitted where it comes nearest to that, and is rough. In the coupling, a split-off band counts by its Boltzmann factor at 300 K, or is left out if it's over 0.04 eV away and flat in some direction. A polaron's mass is the conductivity mass times the factor that Feynman's whole solution gives for the ellipsoid that best fits its band.", "The remaining notes are on the crystal's structure and ground state.", "The crystal lies 16 meV per atom above another structure of this formula, one from the Materials Project in space group Pna2_1."]}, "run_times": {"this_property": ["r²SCAN DFPT Γ-point phonons, permittivity and Born charges with their ground state (18 atoms, 36 k-points, further k-points of its own for the field's response): 99 s on 16 vCPUs (Intel Xeon).", "r²SCAN single point with band energies, 2 runs (18 atoms, 36 k-points): 32 s (bands at 189 k-points) and 41 s (bands at 197 k-points) on 16 vCPUs (Intel Xeon).", "r²SCAN single point with band energies, 7 runs (18 atoms, 36 k-points): from 16 s (bands at 1 k-point) to 32 s (bands at 25 k-points) on 4 vCPUs (Intel Xeon), summing to 2.8 min.", "Together these used 57 vCPU-minutes."]}}